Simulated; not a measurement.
{"material": "amorphous Sb₄₈Te₂₉Se₂₃", "nominal_atomic_percent": {"Sb": 48.0, "Se": 23.0, "Te": 29.0}, "how_its_cells_were_made": "A learned potential (a NEP) cooled 6 melts of about 100 atoms (starting temperature 1200 K) at 0.7 to 2.1 K/ps, under 0.3 GPa, and another, PET-MAD, annealed them. VASP, in r²SCAN+rVV10 without spin, then relaxed each glass's atoms and volume at 0 K. The melts were cooled under a load, which was chosen to bring six trial glasses near their measured densities. So fast a quench leaves more disorder than a real glass has, and the composition may really crystallise or unmix.", "cell": "Number 6 of 6. One cell's values scatter about the glass's.", "atoms_in_the_cell": {"Sb": 48, "Se": 23, "Te": 29}, "structure": {"method": "A learned potential's quench, last relaxed in r²SCAN+rVV10 by our DFT code.", "cubic_cell_side_angstrom": 14.932, "positions_angstrom": {"Sb": [[1.33, 2.35, 8.93], [13.04, 7.19, 8.05], [11.67, 9.73, 8.02], [11.38, 3.18, 6.59], [7.42, 11.99, 1.12], [8.56, 4.97, 3.05], [0.84, 13.26, 12.42], [1.76, 0.8, 5.58], [3.24, 9.85, 14.52], [14.74, 11.77, 2.48], [6.97, 13.97, 10.86], [8.57, 0.31, 7.18], [4.76, 3.15, 1.8], [9.75, 9.74, 3.71], [8.02, 6.84, 12.51], [5.58, 6.93, 2.35], [2.2, 6.01, 0.11], [13.1, 13.93, 3.55], [8.82, 1.45, 13.3], [11.28, 13.88, 1.27], [11.69, 12.76, 10.26], [5.48, 2.86, 4.63], [5.44, 6.5, 11.27], [13.9, 8.26, 14.13], [7.23, 11.42, 9.45], [6.88, 11.89, 5.29], [11.72, 11.97, 13.06], [7.6, 3.62, 9.71], [3.9, 13.72, 2.5], [14.31, 4.32, 12.42], [1.75, 10.9, 6.19], [9.31, 7.65, 10.0], [14.56, 2.98, 3.54], [4.45, 8.65, 7.76], [4.49, 13.46, 13.38], [11.62, 1.97, 12.93], [10.52, 6.07, 7.17], [4.44, 1.81, 11.25], [1.32, 2.31, 0.05], [10.13, 8.4, 14.76], [11.61, 1.85, 0.94], [11.44, 4.88, 12.76], [1.95, 9.63, 11.82], [13.68, 14.2, 7.45], [8.23, 2.21, 4.0], [2.11, 6.52, 5.92], [14.15, 9.92, 4.62], [13.11, 7.65, 3.13]], "Se": [[6.53, 5.75, 4.55], [2.76, 2.88, 6.77], [3.43, 5.34, 2.6], [2.57, 12.01, 10.92], [1.77, 12.62, 4.09], [10.87, 7.44, 4.49], [14.53, 10.49, 12.96], [13.19, 13.69, 14.34], [3.23, 3.74, 13.96], [14.79, 4.28, 1.23], [7.53, 4.22, 12.29], [8.19, 8.8, 1.49], [2.64, 1.68, 2.27], [8.7, 3.31, 6.37], [2.28, 12.9, 14.67], [3.29, 3.79, 10.13], [4.36, 7.42, 14.29], [14.26, 1.74, 6.68], [6.97, 5.22, 0.96], [10.91, 0.34, 6.23], [14.35, 0.73, 2.04], [8.95, 2.15, 0.86], [0.57, 6.67, 12.59]], "Te": [[11.99, 9.96, 1.36], [11.75, 3.4, 3.75], [5.01, 0.07, 9.07], [13.8, 11.16, 9.18], [9.0, 12.37, 7.43], [11.28, 5.86, 0.55], [1.8, 0.96, 11.93], [5.75, 10.96, 13.48], [1.59, 13.84, 7.74], [2.86, 8.79, 4.41], [14.26, 4.33, 9.62], [10.31, 4.37, 9.56], [11.84, 11.22, 5.5], [4.41, 11.45, 7.32], [0.85, 8.51, 1.29], [6.11, 14.61, 0.62], [1.62, 8.2, 8.19], [7.62, 9.2, 5.58], [4.75, 14.91, 4.98], [4.85, 9.19, 10.53], [5.2, 11.15, 2.77], [9.22, 0.49, 9.97], [8.91, 12.95, 3.43], [14.41, 5.82, 5.23], [12.07, 7.86, 10.72], [9.03, 10.27, 11.31], [13.32, 0.11, 10.15], [6.55, 6.05, 8.67], [9.2, 13.45, 13.43]]}}, "density": {"method": "The volume that VASP's r²SCAN+rVV10 gave after the learned potential's quench.", "known_error": "It was about 4% under the measured density in 32 chalcogenide glasses and films.", "g_per_cm3": 5.67}, "thermal_conductivity": {"method": "Calculated by the harmonic theory of Allen and Feldman, in r²SCAN+rVV10 without spin, by our plane-wave PAW DFT code. That relaxed the cell's atoms again at its volume, to 0.003 eV/Å, and found its force constants by perturbation theory, at 300 eV and Γ. They were interpolated to 4×4×4 wavevectors, with the long-ranged forces of the Born charges. A mode's diffusivity sums its couplings to the others by the heat flux, and we gave that sum's delta function a Gaussian's standard deviation of 0.29 meV, which is four spacings of the lower half of the modes. The modes have Bose–Einstein statistics, and the structure is frozen at every temperature. Anharmonicity, the long free paths of sound waves, any electrons' heat and a film's interfaces are left out.", "known_error": "It usually reads low, and it failed its check on changes. For about 35 chalcogenide glasses and films at room temperature, it gave a median of about 0.75 of the measured value, and 0.6 to 1.15 for eight in ten. Most bulk selenides read about 0.7, as did Ge₂Sb₂Te₅, the best-measured film, while one laboratory's films and two Te-rich glasses mostly read high. It followed the changes among bulk Ge–Ga–Se glasses, but among like tellurides it did worse than assuming none. Other temperatures are unchecked, and many such glasses soften or crystallise below 600 K.", "at_300_k_w_per_m_k": 0.162, "along_x_y_and_z_at_300_k_w_per_m_k": [0.167, 0.163, 0.156], "by_temperature_w_per_m_k": {"100 K": 0.15, "150 K": 0.157, "200 K": 0.16, "250 K": 0.161, "300 K": 0.162, "400 K": 0.163, "500 K": 0.163, "600 K": 0.163}}, "dielectric_response": {"method": "Perturbation theory in r²SCAN+rVV10 by our DFT code, on one shifted k-point, with the ions' part from the harmonic modes at Γ. One soft mode can dominate that part in a cell.", "known_error": "These weren't checked against measurements, and defect levels in a quenched cell's gap can inflate them. In 99 chalcogenide cells the electronic constant was a median 6% above that of a method in VASP, and the static one 9%. In this cell, the program warned that the k-points may be too few for this response.", "electronic_dielectric_constant": 16.4, "static_dielectric_constant": 36.8, "mean_born_charges_e": {"Sb": 2.66, "Se": -2.66, "Te": -2.3}}, "notes_on_the_results": {"remarks": ["1 of the 6 melts showed Bragg peaks at first, and ended amorphous only when cooled again, faster."]}, "run_times": ["r²SCAN+rVV10 relaxation, perturbation theory with a field and Allen–Feldman sums in our DFT code (100 atoms): 2,717 s on 16 vCPUs (AMD EPYC)."]}